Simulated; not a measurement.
{"formula": "Mg2PdF8", "space_group": "C2/m", "property": "band gap", "method": {"name": "HSE06, without phonons or spin–orbit coupling, but for the values that name the coupling", "program": "dft", "known_error": "We have no test on such crystals, and in our tests on nine compounds of Pd, Pt or Ir without moments, none an oxide, fluoride or chloride, HSE06 missed the measured gap by 0.3 eV on average, either way."}, "notes": ["If this gap lies between the filled and the empty d levels of Pd, excitations within that shell can absorb light far below it.", "Coordinates of k are in the reciprocal axes of the conventional cell."], "values": {"band_gap_eV": 4.13, "gap_type": "indirect, but nearly direct", "valence_top_at": "zone-boundary point k = (0.5, 0.5, −0.5)", "conduction_bottom_at": "zone-boundary point k = (1, 0, −0.5)", "least_direct_gap_eV": 4.16, "least_direct_gap_at": "zone-boundary point k = (0.5, 0.5, −0.5)", "band_gap_with_spin_orbit_eV": 4.12}, "structure": {"cell": {"a": 9.241, "b": 6.746, "c": 4.086, "beta": 91.62}, "sites": [["Mg", "4i", 0.3802, 0, 0.2372], ["Pd", "2a", 0, 0, 0], ["F", "4i", 0.1707, 0, 0.2739], ["F", "4i", 0.4044, 0, 0.7397], ["F", "8j", 0.1004, 0.2038, 0.7707]], "relaxed_in": "r²SCAN", "starting_structure": "a calculated one from the Alexandria database"}, "ground_state": {"method": "r²SCAN", "program": "dft", "energy_above_hull_meV_per_atom": 70, "band_gap_eV": 2.39, "magnetic_order": "none"}, "notes_on_the_results": {"notes": ["The gap with spin–orbit coupling is HSE06's, less the 0.01 eV that the coupling takes from the gap in r²SCAN on this structure."]}, "run_times": {"this_property": ["HSE06 single point with band energies (11 atoms, 80 k-points, bands at 5 k-points): 15 s on 16 vCPUs (AMD EPYC).", "r²SCAN+SOC single point with band energies (11 atoms, 80 k-points, with a search for the band edges over many further k-points): 9 s on 16 vCPUs (AMD EPYC).", "Together these used 6.4 vCPU-minutes.", "Of these, the runs added for a study of the band edges with spin–orbit coupling (methods run: r²SCAN+SOC) used 2.4 vCPU-minutes.", "A calculation may also rest on runs that weren't added for it."]}}